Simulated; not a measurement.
{"formula": "Mn2Au8Al", "space_group": "C2/m", "property": "magnetic ground state among collinear orders", "method": {"name": "r²SCAN", "program": "dft", "known_error": "On metals of V to Ni other than oxides and halides in our tests, it told rightly whether a magnet has a net moment or is an antiferromagnet in 82 of 96, made strong magnets' net moments 14% too large on average, and gave moments to 13 of 22 that have no magnetic order. Its competing phases and elements may have used any of our builds. Put on one zero, their energies agreed within 0.13 meV per atom in nine of ten, but about one magnetic run in fifty ended in another state."}, "notes": ["The moments are spins alone, and a site's is that within a sphere whose radius is about 0.4 of its atom's shortest bond.", "The values with spin–orbit coupling rest on a further run, with no atom moved and the spins started along c. All the others leave it out.", "Plain r²SCAN's moments in the antiferromagnetic metals that we tested were about right where the measured ones are large, but 1 to 2 μB too high where those are about 2 μB or less. Plain r²SCAN also gives moments, small or large, to many metals that have no magnetic order."], "caution": "Some of these results are doubtful; see the notes after them.", "values": {"magnetic_order": "antiferromagnetic", "kind_of_order_is_decided_in_this_method": true, "net_moment_μB_per_formula_unit": 0.0, "site_moments_μB": {"Mn": [4.26, -4.26]}, "with_spin_orbit": {"sizes_of_spin_moments_μB": {"Mn": 4.25}}, "without_it_on_the_same_k_points": {"sizes_of_spin_moments_μB": {"Mn": 4.26}}, "list_of_orders": [{"order": "the ground state's order (spins opposed in all of the Mn–Mn pairs at 3.17 Å, none at 4.80 Å and all at 6.00 Å)", "energy_meV_per_magnetic_atom": -2.4}, {"order": "parallel spins", "energy_meV_per_magnetic_atom": 0}, {"order": "spins opposed in all of the Mn–Mn pairs at 3.17 Å, all at 4.80 Å and all at 6.00 Å", "energy_meV_per_magnetic_atom": 2.7}, {"order": "spins opposed in none of the Mn–Mn pairs at 3.17 Å, none at 4.80 Å and all at 6.00 Å", "energy_meV_per_magnetic_atom": 9.5}]}, "structure": {"cell": {"a": 14.484, "b": 4.169, "c": 6.403, "beta": 106.43}, "sites": [["Mn", "4i", 0.2791, 0, 0.3562], ["Au", "4i", 0.0976, 0, 0.4417], ["Au", "4i", 0.1752, 0, 0.9087], ["Au", "4i", 0.3539, 0, 0.8068], ["Au", "4i", 0.4593, 0, 0.2656], ["Al", "2a", 0, 0, 0]], "relaxed_in": "r²SCAN", "starting_structure": "a calculated one from the Alexandria database"}, "ground_state": {"method": "r²SCAN", "program": "dft", "energy_above_hull_meV_per_atom": 34}, "notes_on_the_results": {"notes": ["By their coarse meshes of k-points, the list's energies can be several meV off.", "Spins are opposed in all of the Mn–Mn pairs at 3.05 Å and in none at 4.17 Å. The spins form (001) layers 1.8 to 4.4 Å apart, two up and two down.", "This is the lowest state found from 13 collinear starts. The list's distances and energies, per Mn, are from rougher runs with fewer k-points, on the structure relaxed from parallel spins. With the two compared states relaxed and with the full k-points, this state lies 14.3 meV per Mn below parallel spins. The list leaves out further states, from +9.7 up.", "This order ends lower than in the list, after a relaxation that strains the crystal by up to 1.4% and shifts atoms by up to 0.12 Å."]}}